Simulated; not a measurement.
{"film": "amorphous In–Ga–Zn oxide (In:Ga:Zn = 10:1:1)", "defect": "an oxygen vacancy", "method": "Plane-wave PAW DFT in VASP 6.6.1, with the potentials In_d, Ga_d_GW, Zn, O and H, at 450 eV, in a periodic amorphous cell of about 72 metal atoms, made self-consistent at the one k-point (¼, ¼, ¼). Each run begins with a rough one in PBEsol, which in a charged cell gives a BRMIX warning, as it starts from neutral atoms. Every run is a single point at a structure that r²SCAN relaxed in our DFT code, in a cell that a learned potential had quenched. A defect's structure is a minimum from a search about one site. It needn't be the lowest there, nor its charge the stable one. The cell has one defect for about 100 O, and a uniform background cancels any charge. Its O are matched to the perfect film's by the least movement, which also names any vacant site, and a distance from the defect is from the nearest of that site and its H. The O K edge is the absorption of X-rays by one O's 1s electron, in the dipole approximation, as the mean of three polarisations. The cell is made self-consistent, without spin, with a whole 1s electron or half of one taken from that O and from the cell, in the meta-GGA r²SCAN or LAK. With that density held, the empty levels are found at four special k-points. A line's energy is its level, plus the cost in total energy of the whole hole in the same functional, plus one constant for each method, which puts crystalline ZnO's highest peak at 537.6 eV, the median of seven published spectra, which span 1.1 eV. Lines are Gaussians, 1 eV wide at half height, and there are no vibrations or excitations of a second electron. Everything is for 528 to 548 eV. The edge is where the cross-section first reaches 0.25 Mb, the mean energy is weighted by it, and a peak is a maximum that stands out by 3% of the highest. An initial-state shift is the depth of r²SCAN's 1s level with no hole, less the mean in the perfect cell. For that, the levels of the half of the atoms that lie furthest from the defect are aligned with the perfect cell's. The O is the hydroxyl's, or at a vacancy the one within 4 Å whose level the vacancy changes most, up or down. It's compared with the O at the same site of the perfect film. A film's spectrum would be the mean over all its O. The initial-state shifts aren't corrected for the charged defect's periodic images or background. In, Ga and Zn count as bonded to O within 2.65, 2.35 and 2.5 Å, and to H within 2.45, 2.2 and 2.25, and H to O within 1.3.", "film's_making": "The film is modelled by 7 cubic, periodic and stoichiometric cells of 177 atoms, with no surface and no hydrogen of their own. A learned potential cooled each from a melt, at 30 K/ps from 1,900 to 700 K, at no pressure. Most compositions were cooled more slowly, but those like this one then tend to crystallise. 1 more of this film's cells was dropped for beginning to crystallise. r²SCAN relaxed the cells to zero pressure, though a cube keeps a shear stress of about 1 GPa, and aged them: it put a vacancy (neutral, and +2) or a proton at each O, or a hydride beside each metal atom, relaxed, undid that and relaxed again, and kept any form that was over 0.04 eV lower with no O–O or metal–metal bond. A wider search can still find lower ones. A sputtered or ALD film isn't made so, and its structure may differ.", "known_errors": "At three sites in r²SCAN with a whole hole, a 3×3×3 mesh in place of the four k-points changed the cross-section by 1% on average, and moved the edge and peaks by at most 0.1 eV, though a faint peak can come or go. No larger cell was tried, and no second code has repeated a spectrum.", "lab_check": "Six measured peaks of crystalline β-Ga₂O₃, In₂O₃ and Mg(OH)₂ were compared with our nearest ones. On the scale that we had fixed beforehand, from the highest peaks of ZnO and MgO, r²SCAN's with a whole hole were 1.0 eV off on average, or 30% of the peaks' spacing, which misses our bar of 15%. That matched different peaks of MgO, so after seeing the spectra we set the scale here on ZnO alone. On it the miss is 0.5 eV (15%) with a whole hole in either functional, which is no fresh test. Half a hole does as well on the oxides, but gives no separate first peak in the hydroxide. The heights weren't checked, and we found no measured spectrum of a film like these or of a defect.", "series": "O K edges: oxygen vacancies in amorphous In–Ga–Zn oxide (In:Ga:Zn = 10:1:1)", "cell": {"name": "cell 1, site 141", "atoms_with_no_defect": "In60 Ga6 Zn6 O105", "side_Å": 13.34, "film's_density_g/cm³": 6.57}, "charge": "+2", "metals_about_the_vacant_site_in_the_perfect_film": "In4", "atoms_within_4_Å_of_the_defect_or_described_below,_by_their_numbers_in_this_cell,_xyz_in_Å": "the vacant site: 0.00 0.00 0.00; In 24: 0.94 -1.05 1.80; In 39: 1.82 1.29 -0.95; In 30: -1.87 1.07 1.13; O 97: 2.35 0.06 0.76; O 140: -0.05 1.95 -1.77; O 73: 1.29 -2.31 0.06; O 119: -0.63 0.20 2.60; In 12: -0.15 -2.33 -1.59; O 166: -2.75 0.94 -0.80; O 80: -0.81 2.91 0.86; O 101: -1.66 -1.04 -2.48; O 100: -2.90 -0.86 1.29; In 33: -3.03 -1.26 -0.81; O 116: -1.79 -2.99 -0.54; In 38: -1.82 1.15 -2.80; O 134: 1.53 -1.88 -2.58; O 132: -0.35 -2.67 2.34; In 20: 3.32 -1.56 -0.57; O 126: 2.47 2.81 0.30; O 144: 3.50 0.17 -1.67", "O": "atom 97", "is": "the most changed O within 4 Å", "neighbours_(and_how_many_O_each_metal_has)": "In at 2.08 Å (5 O), In at 2.17 Å (5 O), In at 2.31 Å (6 O), In at 2.42 Å (6 O)", "from_the_defect_Å": 2.47, "in_the_perfect_film": "In at 2.10 Å (6 O), In at 2.19 Å (6 O), In at 2.26 Å (6 O), In at 2.37 Å (6 O)", "moved_from_there_Å": 0.97, "initial-state_shift_in_r²SCAN_eV": 0.19, "of_which_the_change_from_the_perfect_film_eV": 0.52, "absorption_in_the_perfect_film": {"cross-section_in_Mb_at_every_0.5_eV_from_528_eV": {"r²SCAN, whole hole": "0.00 0.00 0.00 0.00 0.01 0.05 0.12 0.27 0.47 0.74 0.96 1.01 0.90 0.68 0.54 0.58 0.63 0.68 0.78 0.86 0.89 0.83 0.62 0.48 0.46 0.44 0.43 0.45 0.42 0.37 0.33 0.30 0.25 0.23 0.23 0.23 0.23 0.25 0.27 0.30 0.33", "r²SCAN, half a hole": "0.00 0.00 0.00 0.02 0.05 0.10 0.19 0.31 0.48 0.71 0.96 1.10 1.02 0.77 0.62 0.64 0.69 0.80 0.93 1.01 1.11 1.05 0.81 0.69 0.63 0.57 0.58 0.57 0.50 0.45 0.40 0.34 0.29 0.28 0.26 0.27 0.27 0.28 0.30 0.33 0.36", "LAK, whole hole": "0.00 0.00 0.00 0.00 0.01 0.05 0.13 0.26 0.46 0.71 0.92 0.98 0.88 0.69 0.56 0.59 0.62 0.66 0.73 0.81 0.84 0.78 0.59 0.46 0.44 0.44 0.43 0.44 0.41 0.35 0.33 0.29 0.25 0.23 0.23 0.22 0.23 0.25 0.27 0.29 0.32"}, "peaks_in_eV_(and_Mb)": {"r²SCAN, whole hole": "533.4 (1.02), 538.0 (0.89)", "r²SCAN, half a hole": "533.6 (1.10), 538.1 (1.13)", "LAK, whole hole": "533.4 (0.98), 538.0 (0.84)"}, "edge_eV": {"r²SCAN, whole hole": 531.45, "r²SCAN, half a hole": 531.27, "LAK, whole hole": 531.46}, "mean_energy_eV": {"r²SCAN, whole hole": 537.93, "r²SCAN, half a hole": 538.05, "LAK, whole hole": 537.94}}, "absorption_with_the_defect": {"cross-section_in_Mb_at_every_0.5_eV_from_528_eV": {"r²SCAN, whole hole": "0.00 0.00 0.00 0.04 0.14 0.24 0.36 0.53 0.71 0.75 0.77 0.87 0.84 0.57 0.35 0.34 0.46 0.52 0.55 0.60 0.65 0.69 0.64 0.53 0.49 0.50 0.52 0.58 0.58 0.51 0.42 0.36 0.33 0.32 0.33 0.35 0.38 0.43 0.46 0.42 0.37", "r²SCAN, half a hole": "0.00 0.00 0.02 0.09 0.20 0.33 0.45 0.62 0.75 0.81 0.90 1.07 1.04 0.63 0.41 0.46 0.53 0.58 0.66 0.71 0.77 0.81 0.70 0.59 0.58 0.58 0.65 0.73 0.71 0.59 0.48 0.41 0.39 0.39 0.38 0.40 0.45 0.51 0.50 0.45 0.43", "LAK, whole hole": "0.00 0.00 0.01 0.08 0.19 0.25 0.35 0.52 0.68 0.70 0.72 0.83 0.84 0.57 0.36 0.35 0.46 0.50 0.52 0.56 0.60 0.64 0.60 0.49 0.46 0.48 0.50 0.56 0.57 0.52 0.44 0.37 0.34 0.33 0.34 0.35 0.38 0.43 0.45 0.40 0.35"}, "peaks_in_eV_(and_Mb)": {"r²SCAN, whole hole": "533.7 (0.89), 538.5 (0.69), 541.8 (0.59), 546.9 (0.46)", "r²SCAN, half a hole": "533.7 (1.11), 538.4 (0.81), 541.7 (0.74), 546.7 (0.51)", "LAK, whole hole": "533.7 (0.87), 538.5 (0.64), 541.8 (0.58), 546.9 (0.46)"}, "edge_eV": {"r²SCAN, whole hole": 530.56, "r²SCAN, half a hole": 530.19, "LAK, whole hole": 530.5}, "mean_energy_eV": {"r²SCAN, whole hole": 538.38, "r²SCAN, half a hole": 538.31, "LAK, whole hole": 538.38}}, "change_from_the_perfect_film_eV": {"edge": {"r²SCAN, whole hole": -0.89, "r²SCAN, half a hole": -1.08, "LAK, whole hole": -0.95}, "mean energy": {"r²SCAN, whole hole": 0.45, "r²SCAN, half a hole": 0.26, "LAK, whole hole": 0.44}}, "run_times": ["r²SCAN ground state, with core levels and field gradients, in VASP, 2 runs (176 to 177 atoms): 693 to 701 s each on 16 vCPUs (AMD EPYC).", "r²SCAN single point with a core hole, and its absorption at that density, in VASP, 2 runs (176 to 177 atoms): 2,659 to 2,811 s each on 16 vCPUs (AMD EPYC).", "r²SCAN single point with half a core hole, and its absorption at that density, in VASP, 2 runs (176 to 177 atoms): 1,466 to 1,822 s each on 16 vCPUs (AMD EPYC).", "LAK single point with a core hole, and its absorption at that density, in VASP, 2 runs (176 to 177 atoms): 2,240 to 2,518 s each on 16 vCPUs (Intel Xeon).", "LAK ground state, with core levels and field gradients, in VASP, 2 runs (176 to 177 atoms): 907 to 1,071 s each on 16 vCPUs (AMD EPYC, Intel Xeon)."]}